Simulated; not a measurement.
{"property": "XPS core-level shifts at a defect", "host": "4H-SiC", "formula": "SiC", "space_group": "P6_3mc", "defect": "Ti on a site of Si next to an interstitial F", "symbol": "Ti_Si–F_i(+1)", "charge": 1, "series": ["Core-level shifts of F in 4H-SiC", "Core-level shifts of Ti in 4H-SiC", "Core-level shifts of the host's atoms around a guest on a site of Si next to an interstitial F in 4H-SiC"], "method": "Every value is calculated by DFT, and not measured, in the plane-wave PAW program VASP 6.6.1. The cell has 160 sites, on a lattice from r²SCAN in our DFT code, with one mean-value k-point, a cutoff of 410 eV and the PAW files C, F, Si_GW and Ti_sv. The start is the lowest state of this charge in an earlier search of many sites, shapes and spins, in r²SCAN and HSE06. Its relaxation is in the meta-GGA r²SCAN, as a closed shell. That state's bonds, charges and core levels are used to choose at most three atoms, within 5.5 Å of the defect. On that structure, r²SCAN, the screened hybrid HSE06 and the GGA PBEsol give each one's binding energy as the difference of two total energies (ΔSCF), without and with a whole core hole. Its electron leaves the cell, the valence electrons relax, and the atoms and the other core electrons are held. The hole has no spin, and there is no spin–orbit coupling. Such an energy holds a constant of the PAW file, so only its shift is given, from a reference in the same supercell. Our own code aligns each cell with the perfect one by its far atoms' core levels, and takes out the potential of a charged defect's images, as Kumagai and Oba's point charges (Phys. Rev. B 89, 195205) in the crystal's calculated static permittivity. Bader charges are from critic2, with the smooth valence density summed in the whole density's basins, so they can differ from all-electron ones. The warm-ups start from neutral atoms' density, which in a charged cell draws a harmless warning from VASP's mixer (BRMIX).", "definitions": "A positive shift is to a higher binding energy. It's that between two peaks of one sample, with one Fermi level, in the limit of few defects. A defect that moves the Fermi level also moves all the peaks together, which isn't counted. A charged defect's own potential is counted, with no screening by free carriers or by a nearby defect of the other sign. The initial-state part is from the Kohn–Sham core level in the ground state, and the screening part is the rest, which is negative where the electrons screen the hole better than at the reference. The final state is the one that an SCF with a closed shell reached, and there are no satellites, widths or intensities. Few atoms lie beside a dilute defect, so a shift doesn't show that its peak could be seen. A small v is a vacancy.", "lab_check": "This method missed its lab check, whose mark was a mean miss of 25%. On 36 shifts of a host's atom with one or two known bonds changed, r²SCAN's mean miss was 0.63 eV, or 56% of the measured shifts' mean size (59% in HSE06 and 52% in PBEsol). Of the 34 that were measured at 0.3 eV or more, it gave 33 the right sign and 1 almost no shift, but it gave the smaller shift of Si–H in silicon the wrong sign. All are lines of O, C, Si, Ge or As, so no metal's line was checked, and none was measured at a lone defect in a bulk crystal. They are of the same bond at a surface, at an interface or in a film, where its strain, screening and charge differ. Our shift was too large in 13 of the 14 where our defect was charged (mostly O–H), and too small in 15 of the 22 where it was neutral. On 6 shifts between two forms of a guest, mostly in heavily doped or implanted samples, r²SCAN's mean miss was 2.55 eV (89%), with every sign right. Most of that miss is from two shifts in SiO₂ between forms of opposite charge, which it made about 2.5 times too large.", "known_error": "In our tests in r²SCAN, a cell about twice as large moved 35 shifts at 16 charged defects by a mean 0.02 eV (1.5% of their mean size) and at most 0.08, and 12 shifts at 6 neutral ones by a mean 0.04 eV (6%) and at most 0.15, at a deep defect in silicon. A cutoff of 600 eV with harder PAW files for the light elements moved 20 shifts by a mean 0.01 eV (0.7%). Like atoms' core levels in the perfect cells differ by up to 0.04 eV, and mostly by under 0.01, so a shift of under 0.1 eV means little. Searching 61 defects again, with three times the random moves, found a lower state at 7 of their 183 stable charges (4%).", "lines": [{"line": "F 1s", "atom": "F1", "which": "the defect's own F", "neighbours_in_r²SCAN": "1 C at 1.45 Å and 1 Ti at 1.86 Å", "Bader_charge_in_r²SCAN_e": -0.71, "against": "the line of F_C(+1) in the same crystal", "shift_eV": {"r²SCAN": -0.31, "HSE06": -0.21, "PBEsol": -0.2}, "agreement_between_methods": "The three methods agree on the sign. They span 0.11 eV, or 46% of their mean size.", "parts_in_r²SCAN_eV": {"initial_state": -0.2, "screening": -0.11}, "alignment_and_images_included_in_r²SCAN_eV": 0.05, "reference_sites_in_r²SCAN": [{"neighbours": "2 Si at 1.79 to 1.80 Å", "Bader_charge_e": -0.99}]}, {"line": "Ti 2p", "atom": "Ti2", "which": "the defect's own Ti", "neighbours_in_r²SCAN": "1 F at 1.86 Å, 4 C at 1.99 to 2.11 Å and 3 Si at 2.55 Å", "Bader_charge_in_r²SCAN_e": 1.75, "against": "the line of Ti_Si(0) in the same crystal", "shift_eV": {"r²SCAN": 0.25, "HSE06": 0.27, "PBEsol": 0.26}, "agreement_between_methods": "The three methods agree on the sign. They span 0.02 eV, or 8% of their mean size.", "parts_in_r²SCAN_eV": {"initial_state": 0.25, "screening": 0.0}, "alignment_and_images_included_in_r²SCAN_eV": 0.36, "reference_sites_in_r²SCAN": [{"neighbours": "4 C at 2.00 to 2.02 Å", "Bader_charge_e": 1.77}]}, {"line": "C 1s", "atom": "C3", "which": "the C whose bonds the defect changes most, or one of several such, which is on or near a site of its own, 1.4 Å from the nearest part of the defect", "neighbours_in_r²SCAN": "1 F at 1.45 Å and 3 Si at 1.87 Å", "Bader_charge_in_r²SCAN_e": -1.49, "against": "the line of C on the same kind of site in the perfect crystal", "shift_eV": {"r²SCAN": 2.57, "HSE06": 2.64, "PBEsol": 2.46}, "shift_from_the_mean_line_of_all_its_sites_eV": {"r²SCAN": 2.6, "HSE06": 2.67, "PBEsol": 2.48}, "agreement_between_methods": "The three methods agree on the sign. They span 0.18 eV, or 7% of their mean size.", "parts_in_r²SCAN_eV": {"initial_state": 2.17, "screening": 0.4}, "alignment_and_images_included_in_r²SCAN_eV": 0.37, "reference_sites_in_r²SCAN": [{"share": 0.5, "neighbours": "4 Si at 1.88 to 1.90 Å", "Bader_charge_e": -2.73, "shift_from_the_mean_eV": -0.03}, {"is_this_atom's": true, "share": 0.5, "neighbours": "4 Si at 1.89 Å", "Bader_charge_e": -2.73, "shift_from_the_mean_eV": 0.03}]}], "structure_in_r²SCAN": {"shape": "One F lies 0.89 Å from a 4-fold site of Si, with 1 C at 1.45 Å and 1 Ti at 1.86 Å. One Ti lies 0.97 Å from a 4-fold site of Si, with 1 F at 1.86 Å, 4 C at 1.99 to 2.11 Å and 3 Si at 2.55 Å. Those two atoms are 1.86 Å apart. The site of Si that holds F and Ti is of kind 1 of 2, which has 4 C at 1.88 to 1.89 Å in the perfect crystal.", "largest_force_eV_per_Å": 0.03, "triplet_above_the_closed_shell_at_this_structure_and_k_point_eV": 2.56, "nearest_and_most_shifted_atoms": {"columns": "atom, x, y and z (Å from the defect's middle), Bader charge (e), and initial-state shift (eV; C 1s, F 1s, Si 2p and Ti 2p) from its own site in the perfect crystal, or for one of the defect's own atoms from its reference", "rows": ["F1 0.009 -0.012 0.929 -0.71 -0.20", "Ti2 -0.009 0.012 -0.929 +1.75 +0.25", "C3 -0.009 0.015 2.375 -1.49 +2.17", "C4 -1.722 1.002 -0.721 -2.46 +0.00", "C5 -0.011 -1.969 -0.727 -2.46 -0.02", "C6 1.708 1.006 -0.720 -2.47 -0.04", "C7 -0.011 0.014 -3.042 -2.57 +1.59", "Si8 1.593 -0.907 2.681 +2.74 +0.31", "Si9 -1.611 -0.908 2.670 +2.75 +0.31", "Si10 1.677 0.989 -2.570 +2.70 +0.46", "Si11 -0.011 -1.932 -2.576 +2.70 +0.46", "Si12 -1.695 0.984 -2.573 +2.70 +0.48", "Si13 -0.009 1.864 2.672 +2.74 +0.30", "C14 1.520 -2.631 1.924 -2.72 +0.46", "Si15 1.538 -2.663 0.024 +2.75 +0.31", "C16 -1.540 -2.632 1.918 -2.72 +0.46", "C17 3.052 0.017 1.930 -2.71 +0.47", "Si18 -0.010 0.016 -5.003 +2.72 +0.71"]}, "references": {"F_C(+1)": "One F lies 0.86 Å from a 4-fold site of C, with 2 Si at 1.79 to 1.80 Å. The site of C that holds F is of kind 2 of 2, which has 4 Si at 1.89 Å in the perfect crystal.", "Ti_Si(0)": "One Ti lies on a 4-fold site of Si, with 4 C at 2.00 to 2.02 Å. The site of Si that holds Ti is of kind 1 of 2, which has 4 C at 1.88 to 1.89 Å in the perfect crystal."}, "primitive_cell_Å": ["3.0779 0.0000 0.0000", "-1.5390 2.6655 0.0000", "0.0000 0.0000 10.0772"], "supercell_matrix": [[0, 4, 0], [2, -1, -1], [-5, -2, 0]], "nearest_image_Å": 12.3}, "run_times": ["r²SCAN relaxation in VASP, with core levels and a triplet's single point, 3 runs (160 to 161 atoms): 411 to 785 s each on 16 vCPUs (AMD EPYC).", "r²SCAN relaxation of the perfect cell in VASP, with core levels and Bader charges (160 atoms): 369 s on 16 vCPUs (AMD EPYC).", "r²SCAN single point in VASP, and its Bader charges in critic2, 4 runs (160 to 161 atoms): 179 to 319 s each on 16 vCPUs (AMD EPYC).", "r²SCAN single points without a core hole and with each, in VASP, from a semilocal warm-up, 4 runs (160 to 161 atoms): 423 to 1,431 s each on 16 vCPUs (AMD EPYC, Intel Xeon).", "HSE06 single point without a core hole, in VASP, from a semilocal warm-up, 4 runs (160 to 161 atoms): 336 to 680 s each on 16 vCPUs (AMD EPYC, Intel Xeon).", "HSE06 single point with a core hole, in VASP, from a semilocal warm-up, 7 runs (160 to 161 atoms): 403 to 1,167 s each on 16 vCPUs (AMD EPYC, Intel Xeon).", "PBEsol single points without a core hole and with each, in VASP, from a semilocal warm-up, 4 runs (160 to 161 atoms): 192 to 475 s each on 16 vCPUs (AMD EPYC, Intel Xeon).", "PBEsol single point without a core hole, in VASP, from a semilocal warm-up (160 atoms): 72 s on 16 vCPUs (AMD EPYC)."]}